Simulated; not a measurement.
{"formula": "SrCrPa2O8", "space_group": "Cmmm", "property": "effective masses", "method": {"name": "r²SCAN without spin–orbit coupling or phonons, as the bare bands' conductivity masses, averaged over each edge's carriers at 300 K", "program": "The DFT code and BoltzTraP2 26.3.1"}, "notes": ["A carrier's mass is the harmonic mean over directions.", "The distance to the next band is the least at one k-point, among the states within 0.1 eV of the edge.", "The moments are held in their order, which a real crystal may have lost at 300 K. Another order, even of nearly the same energy, can halve or double a heavy mass.", "Values are capped at 50 mₑ. A heavier mass is only rough, and the interpolation's noise can make it far too light.", "In reality an actinide's 5f bands are much changed by spin–orbit coupling and by correlation, which are left out, so the figures for any edge that is made of them are only a rough guide.", "The remaining notes are on the crystal's structure and ground state.", "Few compounds of Pa have been made, so a missing competing phase is likelier than usual.", "r²SCAN can choose the wrong magnetic order, or give one to a crystal that really has none."], "caution": "Some of these results are doubtful; see the notes after them.", "structure": {"cell": {"a": 6.838, "b": 7.107, "c": 7.023}, "sites": [["Sr", "2a", 0, 0, 0], ["Cr", "2d", 0, 0, 0.5], ["Pa", "4l", 0, 0.5, 0.2591], ["O", "4i", 0, 0.328, 0], ["O", "4j", 0, 0.2955, 0.5], ["O", "8o", 0.1906, 0, 0.3029]], "relaxed_in": "r²SCAN", "starting_structure": "a calculated one from the Alexandria database"}, "values": {"electron_mass_mₑ": 7.1, "electron_masses_by_direction_mₑ": {"along a": 2.5, "along b": "over 50", "along c": "over 50"}, "electron_density_of_states_mass_mₑ": 8.3, "effective_density_of_conduction_states_at_300_K_per_cm3": 6e+20, "distance_to_the_next_conduction_band_of_its_spin_eV": 1.31, "hole_mass_mₑ": 8.9, "hole_masses_by_direction_mₑ": {"along a": 4.0, "along c": 19, "along b": 29}, "hole_density_of_states_mass_mₑ": 10, "effective_density_of_valence_states_at_300_K_per_cm3": 7.9e+20, "distance_to_the_next_valence_band_of_its_spin_eV": 0.02}, "ground_state": {"method": "r²SCAN", "program": "dft", "energy_above_hull_meV_per_atom": 240, "magnetic_order": "antiferromagnetic"}, "notes_on_the_results": {"notes": ["Electrons: 2.54 mₑ along a, 70 along b and 76 along c, with a harmonic mean of 7.11. Their density-of-states mass, with all bands and valleys, is 8.29 mₑ. At the edge's own wavevector, the next band of its spin lies 1.33 eV higher. Among the states within 0.1 eV of the edge, that vertical distance falls to about 1.31 eV.", "The gap of these bands, 0.76 eV, is well under HSE06's, 2.32, but HSE06 can overstate the gaps of such compounds, so either may be the nearer.", "The magnetic cell is twice as large as the crystal's primitive cell. That folds the bands, so the next band can be the same one, brought from another wavevector.", "The remaining notes are on the crystal's structure and ground state.", "Without a U, the gap in r²SCAN of a compound with moments on an open d shell can be several times too narrow."], "on_the_method": {"known_error": "We have no test on magnets or on bands as narrow as its electrons' and holes', whose masses depend strongly on the functional, and whose real carriers often hop as small polarons."}}, "run_times": {"this_property": ["r²SCAN single point with band energies, 5 runs (24 atoms, 128 k-points, spin-polarised): from 16 s (bands at 1 k-point) to 3.2 min (bands at 320 k-points) on 16 vCPUs (Intel Xeon), summing to 7.8 min.", "BoltzTraP2, band interpolation and Boltzmann transport (24 atoms, 8 bands, 143 irreducible k-points): 4 s on 4 vCPUs (Intel Xeon).", "Together these used 2.1 vCPU-hours."]}}